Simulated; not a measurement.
{"formula": "SrCa2O3", "space_group": "P-3m1", "property": "effective masses", "method": {"name": "r²SCAN without spin–orbit coupling or phonons, as the bare bands' conductivity masses, averaged over each edge's carriers at 300 K", "program": "The DFT code and BoltzTraP2 26.3.1", "known_error": "In our tests against HSE06 with spin–orbit coupling, r²SCAN's mean masses were 8% off for the electrons of 12 semiconductors and 13% off for the holes of nine, which were mostly too light."}, "notes": ["A carrier's mass is the harmonic mean over directions.", "The distance to the next band is the least at one k-point, among the states within 0.1 eV of the edge.", "The remaining notes are on the crystal's structure and ground state.", "The gap in r²SCAN is typically 20 to 30% too narrow, by our tests."], "structure": {"cell": {"a": 3.474, "c": 8.535}, "sites": [["Sr", "1a", 0, 0, 0], ["Ca", "2d", "1/3", "2/3", 0.3401], ["O", "1b", 0, 0, 0.5], ["O", "2d", "1/3", "2/3", 0.8198]], "relaxed_in": "r²SCAN", "starting_structure": "a calculated one from the Open Quantum Materials Database"}, "values": {"electron_mass_mₑ": 0.56, "electron_masses_by_direction_mₑ": {"in the ab plane": 0.55, "along c": 0.59}, "electron_density_of_states_mass_mₑ": 1.3, "effective_density_of_conduction_states_at_300_K_per_cm3": 3.7e+19, "conduction_bottom_at": "M", "distance_to_the_next_conduction_band_eV": 2.04, "hole_mass_mₑ": 1.5, "hole_masses_by_direction_mₑ": {"in the ab plane": 1.5, "along c": 1.6}, "hole_density_of_states_mass_mₑ": 2.6, "effective_density_of_valence_states_at_300_K_per_cm3": 1e+20, "valence_top_at": "Γ", "distance_to_the_next_valence_band_eV": 0.0}, "ground_state": {"method": "r²SCAN", "program": "dft", "energy_above_hull_meV_per_atom": 25, "magnetic_order": "none"}, "run_times": {"this_property": ["r²SCAN single point with band energies, 6 runs (6 atoms, 144 k-points): from 7 s (bands at 69 k-points) to 43 s (bands at 255 k-points) on 4 vCPUs (Intel Xeon), summing to 1.8 min.", "BoltzTraP2, band interpolation and Boltzmann transport (6 atoms, 5 bands, 752 irreducible k-points): 41 s on 4 vCPUs (AMD EPYC).", "Together these used 10 vCPU-minutes."]}}